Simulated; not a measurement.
{"formula": "Cs3Zr7BCl20", "space_group": "R-3c", "property": "refractive index and optical absorption", "method": {"name": "r²SCAN+rVV10 by independent particles, moved to HSE06's gap, without excitons, local fields, phonons or spin–orbit coupling", "program": "dft", "known_error": "In our tests on 54 crystals with direct gaps over 1.2 eV, it missed the refractive index measured below the gap by 3% on average, while Abbe numbers were about a quarter too high, and absorption near the edge was often only half the measured."}, "notes": ["The onsets share the error of HSE06's gap. In our tests on 150 semiconductors to which it gave 1 to 4 eV, HSE06 missed the measured gap by 0.3 eV on average, and was up to about 1 eV too narrow in ionic ones.", "Coordinates of k are in the reciprocal axes of the conventional cell.", "The remaining notes are on the crystal's structure and ground state.", "The gap of a halide in r²SCAN+rVV10 is typically 25 to 35% too narrow, by our tests."], "caution": "Some of these results are doubtful; see the notes after them.", "structure": {"cell": {"a": 12.672, "c": 34.634}, "sites": [["Cs", "18d", 0.5, 0, 0], ["Zr", "6a", 0, 0, 0.25], ["Zr", "36f", 0.0061, 0.1512, 0.0386], ["B", "6b", 0, 0, 0], ["Cl", "12c", 0, 0, 0.179], ["Cl", "18e", 0.1871, 0, 0.25], ["Cl", "18e", 0.6535, 0, 0.25], ["Cl", "36f", 0.006, 0.1655, 0.9152], ["Cl", "36f", 0.0056, 0.4941, 0.1664]], "relaxed_in": "r²SCAN+rVV10", "starting_structure": "a measured one from the Crystallography Open Database"}, "values": {"refractive_index_at_long_wavelengths": 2.23, "electronic_permittivity": 4.96, "refractive_index_at_589_nm": 2.38, "refractive_index_at_589_nm_by_polarisation": {"across c": 2.38, "along c": 2.36}, "birefringence_at_long_wavelengths": 0.017, "birefringence_at_589_nm": 0.025, "abbe_number": null, "onset_of_direct_absorption_at_1_per_μm_eV": 1.94, "onset_above_band_gap_eV": 0.03, "onset_of_direct_absorption_at_10_per_μm_eV": 2.05, "direct_absorption_at_589_nm_per_μm": 11, "efficiency_of_an_ideal_solar_cell_0.5_μm_thick_by_direct_absorption_percent": 15.7}, "ground_state": {"method": "r²SCAN+rVV10", "program": "dft", "energy_above_hull_meV_per_atom": 1, "magnetic_order": "none"}, "notes_on_the_results": {"notes": ["Every transition is moved up by 0.50 eV, which makes the least direct gap 1.93 eV, as in HSE06. That is also its band gap, to within 0.02 eV.", "The transition across r²SCAN+rVV10's least direct gap, at the zone-boundary point k = (0, 0.5, 1), is weak: its Kane energy 2|p|²/m is 0.03 eV, as a mean over polarisations (0.03 across c and 0.05 along c). That is summed over the 2 transitions within about 0.03 eV of the lowest. The first transition at that point whose mean Kane energy is 1 eV or more lies 0.96 eV higher.", "The polarisations' onsets lie close together: their spread, from where one reaches 1 per μm to where all do, is 0.02 eV.", "Up to 9 eV, the mean ε₂, smoothed by 0.1 eV, has 5 peaks, of which the lowest in energy and the most prominent are 1.6 at 2.1 eV, 12 at 3.0 eV, 5.1 at 6.5 eV and 3.4 at 7.7 eV.", "Light of 589 nm lies above the direct gap, so the index there is the real part of a complex one, which we haven't tested and which can change fast with the wavelength. The mean index rises by 0.1670 from 656 to 486 nm, for an Abbe number of 8.1, which doesn't count, since the crystal absorbs at or near those wavelengths.", "Sunlight (AM1.5G) offers 16.6 mA/cm² above the band gap of 1.91 eV, of which a film 500 nm thick on a mirror, with no reflection at its front, absorbs 10.6. With only the radiative loss of a perfect absorber with that gap, a film's efficiency would be 15.7%."]}, "run_times": {"this_property": ["HSE06 single point with band energies (62 atoms, 4 k-points, bands at 2 k-points): 1.9 min on 32 vCPUs (Intel Xeon).", "r²SCAN+rVV10 single point with independent-particle optics (62 atoms, 16 k-points, 612 bands, k·p interpolation between the k-points): 72 s on 16 vCPUs (AMD EPYC).", "r²SCAN+rVV10 single point with independent-particle optics (62 atoms, 16 k-points, 1 k-point for the optics, 162 empty bands): 60 s on 16 vCPUs (AMD EPYC).", "Together these used 97 vCPU-minutes."]}}